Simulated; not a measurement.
{"step": "Ru(CH2CHCHCH2)(CO)3* → Ru(CH2CHCHCH)(CO)3* + H*", "covered_by": "CH2CHCHCH2*, 3 in the cell, or 1.9 a nm²", "face": "Ru(0001)", "about": "Part of a network of reactions for the thermal atomic layer deposition of Ru on itself. The slab was cut from the crystal at rev-vdW-DF2's lattice (a = 2.711, c = 4.276 Å), and is 6.4 Å thick, with its lowest 50% of atoms held. In rev-vdW-DF2's tests of this slab with Cl, CO and an adatom, a finer k-mesh than the energies' moved an energy of adsorption by up to 0.01 eV (0.5%), a wider cell (where the site was the same) by 0.01 eV (0.6%), and more held layers by 0.07 eV (3.3%), where the percentages are of those energies' mean size.", "method": "Plane-wave PAW DFT in our DFT code. rev-vdW-DF2 made the structures and vibrations, from starts that learned potentials proposed, and r²SCAN+rVV10, optB88-vdW and RPBE are single points on those structures. optB88-vdW is close kin to rev-vdW-DF2, so their agreement shows little. RPBE has no dispersion, so it binds large fragments too weakly, to the slab and to each other. A star marks what is adsorbed. Energies are electronic, with no zero-point energy unless they say so. PET-MAD ran with D3 dispersion. The slab is Ru100, with its lowest 50 atoms held, in a cell of 1.59 nm² by 25 Å, with a dipole correction. Its k-mesh is 2×2 shifted for structures and 3×3 shifted for energies, which are extrapolated from a Gaussian smearing of 0.2 eV. Each energy had a search for lower electronic states. rev-vdW-DF2's also tested for a magnet, and the other methods have spin only where it found one. In a bond or a structure the slab's atoms are marked (s) and the layer's (l), and z is from the slab's highest atom under the layer alone. Atoms count as bonded within 1.22 times the sum of their covalent radii plus 0.1 Å, and hollows of different stacking aren't told apart. Wavenumbers are with the slab held still, so by the reduced mass the stretch of a bond to one of its atoms is too low, by up to about half where that atom is much the lighter. The layer is held still too, so the stretch of a heavy atom's bond to one of its light atoms can be several times too low. The layer's copies are spectators, and whatever the equation names is added to them. Every structure has that same count, which stay whole on the slab but are arranged anew, and its energy is taken against the layer alone, as its own search arranged it, which needn't be the lowest way. What is added can squeeze the spectators into the rest of a small cell, which can cost more than on a wide face at this coverage. Only a metal atom that is added, bare or in a complex, may bond to spectators, and not if one of its ligands is their like. Any other bond to one counts as another species, and so as another step. Whether such a layer would form, or last at a process's temperature, isn't tested here. Each reactant and product is at its lowest found, in a cell of its own with the whole layer. But Ru(CH2CHCHCH2)(CO)3* was sought by landing the free molecule, so a lower form may lie behind a barrier. A path may pass through such a form, and the values still count from the given one.", "the_layer_alone_in_rev-vdW-DF2": {"copies_by_their_bonds": {"C to 1 Ru (×2); C to 2 Ru; C to 3 Ru": 2, "C to 1 Ru (×2); C to 3 Ru (×2)": 1}}, "search": "The learned potential PET-MAD began 18 scans and 40 guesses with the bonds half made, tried tops in 64 further arrangements of the spectators, and refined the lowest. DFT tried 3 of its lowest paths, and a lower one may exist. Moves between sites, of the spectators too, are taken to be faster than the step.", "known_errors": ["Against 15 barriers of small molecules on Ru, Rh, Ir and NiAl, derived from measurements (three are those of functionals that match molecular beams, one of them RPBE), the mean absolute error was 0.41 eV (46% of the mean size) in rev-vdW-DF2, 0.50 (55%) in r²SCAN+rVV10, 0.35 (39%) in optB88-vdW and 0.16 (18%) in RPBE. On average rev-vdW-DF2 put the 7 from the gas 0.56 eV (77%) too low, the 5 splittings on the surface 0.29 eV (31%) too low and the 3 recombinations 0.28 eV (22%) too high. In rev-vdW-DF2, 29 differences between them of over 0.2 eV (0.87 on average) were 58% off, and 86% had the right sign. So rev-vdW-DF2 missed our pass mark (0.2 eV and 25%, with differences under 50% off and 85% right in sign). RPBE met it. Trends between faces are barely tested. No measured case had a halogen, a precursor or a large ligand, or was on Mo or a silicide.", "In all 26 whole reactions that were checked against tabulated enthalpies (of metal halides, carbonyls and RuO₄), all four methods put the way from the gaseous precursor to the film too far uphill, by a mean 1.6 to 1.9 eV a molecule (47% to 57% of the mean size). Their spread doesn't show this error, and how it's shared among the steps is unknown.", "That check is of clean faces. Among spectators only two values were checked, water's binding among O on Ru and CO's barrier to burning among O on Rh (with 0.44 of a layer, against the measured 0.5), and the mean absolute error was 0.18 eV (20% of the mean size) in rev-vdW-DF2, 0.33 (37%) in r²SCAN+rVV10, 0.18 (21%) in optB88-vdW and 0.27 (30%) in RPBE. These are too few for a pass.", "A lower arrangement may exist. A fragment that is no step's reactant has seldom had such a start.", "Of 161 random states and tops on covered faces, a search twice as long from another seed found one lower by over 0.1 eV for 29 (18%), by 1.12 eV at most, and only a higher one for 25. It found one for 1 of the 2 that had none.", "In 14 random cases with no spin in the narrower cells, VASP's r²SCAN+rVV10 gave the saddles' heights over their two ends within 0.008 eV of this program's on average (1.0% of their mean size), and 0.04 eV at worst."], "outcome": "The top is a saddle that was converged on DFT's forces, with a negative curvature along its mode. DFT relaxations from its two sides gave the structures before and after it. Those could stop at 0.05 eV/Å, so either may be a shelf and no true minimum.", "top_above_the_reactants_eV": {"covered": {"rev-vdW-DF2": 0.29, "r²SCAN+rVV10": 0.29, "optB88-vdW": 0.35, "RPBE": 0.36, "range": "0.07 eV, 22% of their mean size (0.06 eV without RPBE)"}, "clean": {"rev-vdW-DF2": 0.29, "r²SCAN+rVV10": 0.3, "optB88-vdW": 0.34, "RPBE": 0.33}}, "top_above_the_free_molecule_eV": {"covered": {"rev-vdW-DF2": -3.71, "r²SCAN+rVV10": -4.3, "optB88-vdW": -3.54, "RPBE": -0.67, "range": "3.63 eV, 119% of their mean size (0.76 eV without RPBE)", "signs": "agree"}, "clean": {"rev-vdW-DF2": -3.93, "r²SCAN+rVV10": -4.58, "optB88-vdW": -3.66, "RPBE": -1.28}}, "rise_of_the_top_from_the_clean_face_eV": {"rev-vdW-DF2": 0.22, "r²SCAN+rVV10": 0.28, "optB88-vdW": 0.12, "RPBE": 0.61, "range": "0.49 eV, 159% of their mean size (0.16 eV without RPBE)", "signs": "agree"}, "entrance": "PET-MAD pressed the molecule through the layer onto the slab and lifted it off in several ways, and DFT relaxed only the highest point of the lowest one or two, with the height of its centre held and springs that keep its bonds from stretching far, which can raise it. A point whose layer then moved by over 0.8 Å is passed over, so the easiest way in may be lower. It lay 2.5 Å from the slab, and at -0.56 eV against the free molecule in rev-vdW-DF2. So no clear barrier over the gas was seen, but the potential may hide one further in.", "rates": {"about": "By transition-state theory, at kT/h over the highest in free energy of the top and the two sides, with no tunnelling, diffusion or count of equivalent paths. Where two fragments meet, a constant is per site, and is to be multiplied by both coverages. The adsorbate's atoms vibrate harmonically on a rigid slab, with imaginary modes and those under 50 cm⁻¹ raised to that, which understates the entropy of what is loosely bound. They leave out the layer's own vibrations and the entropy of its arrangements. The products apart have no energy here, so no rise to them is counted.", "°C": [200, 300, 400], "forward": {"rev-vdW-DF2_zero_point_change_to_the_top_eV": -0.14, "rev-vdW-DF2_prefactor_over_the_top_at_300_°C_per_s": "7.1e+12", "log10_rate_constant_per_s": {"rev-vdW-DF2": [11.2, 11.5, 11.8], "r²SCAN+rVV10": [11.2, 11.5, 11.8], "optB88-vdW": [10.5, 11.0, 11.3], "RPBE": [10.4, 10.9, 11.2], "range": [0.8, 0.6, 0.6], "range_without_RPBE": [0.7, 0.5, 0.5]}}, "from_the_gas": {"about": "Of an ideal gas that is trapped at every collision, and then either leaves or takes this step, on 15 sites a nm². It assumes a free way to where the path begins, which may be a ready hole in the layer, so the real chance may be orders of magnitude lower.", "collisions_per_site_and_s_at_10_Pa": [5200.0, 4700.0, 4400.0], "log10_chance_per_collision_if_the_way_in_is_free": {"rev-vdW-DF2": [0.0, 0.0, 0.0], "r²SCAN+rVV10": [0.0, 0.0, 0.0], "optB88-vdW": [0.0, 0.0, 0.0], "RPBE": [0.0, -0.2, -0.7], "range": [0.0, 0.2, 0.7], "range_without_RPBE": [0.0, 0.0, 0.0]}}}, "in_rev-vdW-DF2": {"apart": {"Ru(CH2CHCHCH2)(CO)3*": "Ru to 3 Ru; C to 1 Ru (×3); C to 3 Ru (×2); H to 1 Ru"}, "along_the_path": {"before": {"eV_against_the_top_on_the_structures_mesh": -0.3, "parting_C9–H10_Å": 1.14, "bonded": "Ru to 3 Ru; C to 1 Ru (×3); C to 3 Ru (×2); H to 1 Ru"}, "top": {"eV_against_the_top_on_the_structures_mesh": 0.0, "parting_C9–H10_Å": 1.56, "bonded": "Ru to 3 Ru; C to 1 Ru (×3); C to 3 Ru (×2); H to 1 Ru (×2)"}, "after": {"eV_against_the_top_on_the_structures_mesh": -0.61, "parting_C9–H10_Å": 2.7, "bonded": "Ru to 3 Ru; C to 1 Ru (×3); C to 3 Ru (×2); H to 3 Ru; H to 1 Ru"}}, "at_the_top": {"bonds_to_the_slab_Å": {"Ru1–Ru(s)": [2.55, 2.68, 2.79], "C7–Ru(s)": [2.24], "C9–Ru(s)": [2.09, 2.12, 2.23], "H10–Ru(s)": [1.67], "H11–Ru(s)": [1.97], "C12–Ru(s)": [2.08], "C14–Ru(s)": [1.94], "C16–Ru(s)": [2.04, 2.08, 2.11]}, "own_bonds_Å": {"Ru1–C2": 2.21, "Ru1–C5": 2.47, "C2–C5": 1.4, "C5–C7": 1.44, "C7–C9": 1.45, "C9–H11": 1.16, "Ru1–C12": 1.96, "C12–O13": 1.2, "Ru1–C14": 2.1, "C14–O15": 1.19, "Ru1–O17": 2.22, "C16–O17": 1.26}, "bader_charge_e": -1.51, "bader_charges_e": {"Ru1": 0.62, "C2": -0.13, "C5": -0.06, "C7": -0.09, "C9": -0.35, "C12": 0.68, "O13": -1.13, "C14": 0.68, "O15": -1.12, "C16": 0.36, "O17": -1.1}, "work_function_eV": {"the_layer_alone": 4.05, "with_it": 4.28}, "wavenumbers_cm-1": "818i 65 77 95 114 160 178 187 202 208 215 228 251 282 325 332 370 380 384 403 428 433 443 468 473 475 492 596 608 737 793 830 885 913 924 1094 1157 1189 1204 1272 1352 1402 1472 1687 1725 1820 2334 2997 3007 3017 3108", "to_the_nearest_spectators_Å": ["H11–H(l) 2.25", "O15–H(l) 2.45", "C16–C(l) 3.06"], "structure_Å": "Ru1 0.00 0.00 2.15; C2 -1.24 0.64 3.86; H3 -1.27 -0.26 4.47; H4 -0.76 1.52 4.30; C5 -2.22 0.81 2.86; H6 -2.90 -0.02 2.64; C7 -2.44 2.05 2.17; H8 -1.78 2.88 2.47; C9 -3.63 2.43 1.44; H10 -3.69 3.97 1.69; H11 -4.62 1.96 1.84; C12 0.71 1.82 2.08; O13 1.11 2.66 2.84; C14 1.90 -0.89 2.03; O15 2.45 -1.17 3.05; C16 -0.99 -2.31 1.33; O17 -0.79 -2.04 2.54; Ru(s) 0.37 1.61 0.04; Ru(s) 1.74 -0.75 0.10; Ru(s) -1.02 -0.73 -0.07; Ru(s) -2.34 1.58 -0.02; Ru(s) -5.05 1.57 -0.05; Ru(s) -3.69 3.97 0.02; Ru(s) -2.43 -3.11 0.12; Ru(s) 0.37 -3.12 -0.02; H(l) -5.78 3.69 2.68; H(l) 3.48 -3.11 1.98; C(l) -3.75 -3.51 1.91"}}, "notes_on_the_results": {"doubts": ["Ru(CH2CHCHCH2)(CO)3* has a ligand that touches its Ru only by another atom than the usual C, which is 2.65 Å away.", "Ru(CH2CHCHCH2)(CO)3* on the clean face has a ligand that touches its Ru only by another atom than the usual C, which is 2.66 Å away."]}, "run_times": ["a search for a fragment's layers with the learned potential PET-MAD (180 atoms): 3,199 s on 16 vCPUs (AMD EPYC).", "anneals by molecular dynamics, and relaxations with a learned potential, and not DFT (130 atoms): 150 s on one shared H100.", "relaxations with a learned potential, and not DFT (130 atoms): 1 s on one shared H100.", "rev-vdW-DF2 relaxation of a slab in our DFT code, 4 runs (130 atoms): 238 to 785 s each on 16 vCPUs (AMD EPYC, Intel Xeon).", "rev-vdW-DF2 single point on a slab in our DFT code, with a search for lower electronic states, 3 runs (130 to 147 atoms): 56 to 1,331 s each on 16 vCPUs (AMD EPYC).", "a search for a fragment's poses with the learned potential PET-MAD (117 atoms): 2,322 s on 16 vCPUs (AMD EPYC).", "a search for a step's saddles with the learned potential PET-MAD, 2 runs (117 to 147 atoms): 1,916 to 2,251 s each on 16 vCPUs (AMD EPYC, Intel Xeon).", "a search for a fragment's poses among spectators with the learned potential PET-MAD (147 atoms): 1,769 s on 16 vCPUs (AMD EPYC).", "rev-vdW-DF2 search for a saddle and its ends in our DFT code, with the learned potential PET-MAD choosing the steps (147 atoms): 1,832 s on 16 vCPUs (AMD EPYC).", "r²SCAN+rVV10 single point on a slab in our DFT code, with a search for lower electronic states, 2 runs (130 to 147 atoms): 498 to 566 s each on 16 vCPUs (AMD EPYC).", "optB88-vdW single point on a slab in our DFT code, with a search for lower electronic states, 2 runs (130 to 147 atoms): 168 to 204 s each on 16 vCPUs (Intel Xeon).", "RPBE single point on a slab in our DFT code, with a search for lower electronic states, 2 runs (130 to 147 atoms): 83 to 115 s each on 16 vCPUs (AMD EPYC).", "rev-vdW-DF2 force constants of an adsorbate by finite differences in our DFT code, 3 runs (147 atoms): 1,254 to 7,107 s each on 16 vCPUs (AMD EPYC, Intel Xeon)."]}